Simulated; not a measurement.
{"formula": "Sr6Zn5Ga", "space_group": "Cmmm", "property": "electric field gradients and quadrupole couplings", "method": {"name": "r²SCAN", "program": "dft", "known_error": "In our tests on 74 crystals, 83 quadrupole couplings of various elements lay typically 10% from the measured ones, and within 25% four times in five, though small ones can be far off."}, "notes": ["The gradients are for atoms at rest. Vzz is the tensor's principal value of largest size. A coupling is the size of eQVzz/h, for the isotope's tabulated quadrupole moment Q (Stone, IAEA, INDC(NDS)-0833, 2021). A site's number counts its element's sites in the structure's order."], "caution": "Some of these results are doubtful; see the notes after them.", "values": {"sites": {"Sr1": {"Vzz_1e21_V_per_m2": 0.97, "asymmetry": 0.89, "isotope": "87Sr", "quadrupole_coupling_size_MHz": 7.13, "highest_NQR_line_MHz": 1.11}, "Sr2": {"Vzz_1e21_V_per_m2": -1.33, "asymmetry": 0.11, "isotope": "87Sr", "quadrupole_coupling_size_MHz": 9.82, "highest_NQR_line_MHz": 1.64}, "Zn1": {"Vzz_1e21_V_per_m2": -1.09, "asymmetry": 0.82, "isotope": "67Zn", "quadrupole_coupling_size_MHz": 3.21, "highest_NQR_line_MHz": 0.874}, "Zn2": {"Vzz_1e21_V_per_m2": -0.41, "asymmetry": 0.43, "isotope": "67Zn", "quadrupole_coupling_size_MHz": 1.22, "highest_NQR_line_MHz": 0.352}, "Zn3": {"Vzz_1e21_V_per_m2": -0.88, "asymmetry": 0.2, "isotope": "67Zn", "quadrupole_coupling_size_MHz": 2.58, "highest_NQR_line_MHz": 0.769}, "Ga": {"Vzz_1e21_V_per_m2": -0.84, "asymmetry": 0.22, "Vzz_axis": "along c", "isotope": "69Ga", "quadrupole_coupling_size_MHz": 3.47, "highest_NQR_line_MHz": 1.75}}}, "structure": {"cell": {"a": 5.484, "b": 16.462, "c": 7.793}, "sites": [["Sr", "4k", 0, 0, 0.2504], ["Sr", "8n", 0, 0.3338, 0.2503], ["Zn", "2b", 0.5, 0, 0], ["Zn", "4i", 0, 0.1675, 0], ["Zn", "4j", 0, 0.1645, 0.5], ["Ga", "2c", 0.5, 0, 0.5]], "relaxed_in": "r²SCAN", "starting_structure": "a calculated one from the Alexandria database"}, "ground_state": {"method": "r²SCAN", "program": "dft", "energy_above_hull_meV_per_atom": 46, "magnetic_order": "none"}, "notes_on_the_results": {"notes": ["At Ga, a coarser mesh of k-points changes the gradient by 13%.", "By Löwdin's projections, Ga's p orbital along the axis of Vzz holds 0.83 electrons, and the two across it 0.84 each on average. These counts move charge from anions to cations, so they compare only between sites with like neighbours, and to about 0.03 electron. In our tests an imbalance of under 0.2 electron followed the gradient poorly.", "At Sr1, Sr2, Zn1, Zn2 and Zn3, a coarser mesh of k-points may change the gradient by up to a quarter, or by 0.04 × 10²¹ V/m² where it is small.", "Where the asymmetry is near 1, Vzz's sign and axis say little."]}, "run_times": {"this_property": ["r²SCAN single point with electric field gradients, 2 runs (12 atoms): 12 s (270 k-points) and 18 s (540 k-points) on 16 vCPUs (AMD EPYC).", "r²SCAN single point (12 atoms, 270 k-points): 17 s on 16 vCPUs (AMD EPYC).", "Together these used 13 vCPU-minutes."]}}